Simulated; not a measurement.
{"formula": "Mn", "space_group": "Im-3m", "property": "magnetic moments under pressure", "method": {"name": "r²SCAN, from cells of slightly less and more volume with the shape and atoms relaxed, at 0 K", "program": "dft", "known_error": "In our tests of r²SCAN on three strongly magnetic metals, the net moment's fall with pressure was within 12% of the measured one in two of them, but three times too small in YFe₂, and in 29 crystals whose d ln m/d ln V was 1 or more, another meta-GGA found no magnetic order in half, and typically differed by a factor of two in the rest."}, "notes": ["r²SCAN can give V, Cr or Mn moments that are too large, or that the real metal lacks, and may then make it far too soft. In one test, on ten metals in which a third or more of the atoms were of those elements and had at least 1 μB, three bulk moduli were 24 to 43% below the measured ones, and the rest within 18%.", "The remaining notes are on the crystal's structure and ground state.", "r²SCAN can give a metal moments that are too large, or that the real one lacks, and can choose the wrong order.", "r²SCAN's large moments on Mn made several metals' volumes over 5% too large in our tests."], "structure": {"cell": {"a": 3.102}, "sites": [["Mn", "2a", 0, 0, 0]], "relaxed_in": "r²SCAN", "starting_structure": "a calculated one from the Open Quantum Materials Database"}, "values": {"log_moment_slope_with_log_volume": 0.57, "hydrostatic_bulk_modulus_GPa": 79.6}, "measured": ["Measured on Mn (α, I-43m): bulk modulus 120 GPa.", "Measured on Mn (I-43m): bulk modulus 131 GPa (powder, X-ray diffraction in a diamond anvil cell to 42 GPa).", "Measured on Mn (I-43m): bulk modulus 118 GPa (293 K)."], "ground_state": {"method": "r²SCAN", "program": "dft", "energy_above_hull_meV_per_atom": 0, "magnetic_order": "antiferromagnetic"}, "notes_on_the_results": {"notes": ["With 2% less and more volume (steps of 0.02 in ln V), and the shape and atoms relaxed, in the same magnetic order, the pressure changes by +1.65 and −1.53 GPa, which is a bulk modulus of 79.6 GPa.", "The integral of the spin density's size, which is 4.05 μB per atom, changes by −1.17% when squeezed and by +1.12% when stretched, so d ln m/d ln V is 0.57.", "The remaining notes are on the crystal's structure and ground state.", "The crystal's relaxation began in space group P6_3/mmc with 4 atoms in the primitive cell, and didn't keep that symmetry, though it ended within 0.03 Å of some that it had lacked."]}, "run_times": {"this_property": ["r²SCAN relaxation in a fixed cell, 8 runs (8 atoms, 756 k-points, spin-polarised, 1 step): 11 to 20 s each on 16 vCPUs (Intel Xeon), summing to 1.9 min."]}}